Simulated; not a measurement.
{"formula": "Y2Ir2O7", "space_group": "Fd-3m", "property": "Raman spectrum", "method": {"name": "harmonic modes at Γ, from force constants by displacements in r²SCAN", "program": "The DFT code, with our own scripts for the modes and their symmetries", "known_error": "In our tests on 8 metals, half of 23 measured Raman lines were met within 2.1%, but three were 13 to 15% off."}, "notes": ["The lines' areas aren't calculated.", "Scattering by magnons is left out.", "The k-points can move a metal's low modes far: in our tests a denser mesh raised one by half in one metal, and made a large imaginary one real in another.", "The values leave out spin–orbit coupling.", "The remaining notes are on the crystal's structure and ground state.", "Without a U, r²SCAN can turn an insulating oxide or halide with moments into a metal.", "The magnetic orders were compared without spin–orbit coupling, which is strong on Ir, and can change which is lowest.", "r²SCAN can give a metal moments that are too large, or that the real one lacks, and can choose the wrong order."], "caution": "Some of these results are doubtful; see the notes after them.", "values": {"lines_allowed_by_symmetry": 6, "strongest_line_cm-1": null, "strongest_line_percent_of_area": null, "strongest_line_efficiency_1e-9_per_cm_per_sr": null, "total_efficiency_1e-9_per_cm_per_sr": null, "lines": [{"frequency_cm-1": 310, "symmetry": "T2g", "kinetic_energy_and_motion": "O 100%"}, {"frequency_cm-1": 382, "symmetry": "Eg", "kinetic_energy_and_motion": "O 100%"}, {"frequency_cm-1": 416, "symmetry": "T2g", "kinetic_energy_and_motion": "O 100%"}, {"frequency_cm-1": 528, "symmetry": "A1g", "kinetic_energy_and_motion": "O 100%"}, {"frequency_cm-1": 560, "symmetry": "T2g", "kinetic_energy_and_motion": "O 100%"}, {"frequency_cm-1": 676, "symmetry": "T2g", "kinetic_energy_and_motion": "O 100%; stretches Ir–O"}], "optical_modes_by_where_symmetry_allows_them": {"Raman": "A1g + Eg + 4T2g", "infrared": "7T1u", "neither Raman nor infrared": "3A2u + 3Eu + 2T1g + 4T2u"}}, "structure": {"origin_choice": 2, "cell": {"a": 10.164}, "sites": [["Y", "16c", 0, 0, 0], ["Ir", "16d", 0.5, 0.5, 0.5], ["O", "8a", 0.125, 0.125, 0.125], ["O", "48f", 0.4128, 0.125, 0.125]], "relaxed_in": "r²SCAN", "starting_structure": "a calculated one from the Materials Project"}, "ground_state": {"method": "r²SCAN", "program": "dft", "energy_above_hull_meV_per_atom": 0, "magnetic_order": "ferromagnetic"}, "notes_on_the_results": {"notes": ["In r²SCAN the crystal has no gap, so any laser would be in resonance.", "A separate calculation of its harmonic spectrum, by frozen waves, found no imaginary mode at its own wavevectors.", "The remaining notes are on the crystal's structure and ground state.", "The Ir ions lie on a symmetry axis and, by a rough count from the net moment, may have their d level partly filled, and no run started from a Jahn–Teller distortion that alternates from ion to ion. So r²SCAN could have missed a gap that needs such a distortion, or an order of the orbitals or charges.", "Spin–orbit coupling takes the ground state's density of states at the Fermi level from 0.25 to 0.39 per eV per atom.", "Spin–orbit coupling takes the ground state's largest spin moment from 0.50 to 0.26 μB."]}, "run_times": {"this_property": ["r²SCAN finite-difference Γ-point phonons with their ground state (22 atoms, 7×7×7 k-mesh, spin-polarised): 7.9 min on 16 vCPUs (AMD EPYC)."]}}